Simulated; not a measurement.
{"formula": "C16H9NO2S", "space_group": "P-1", "property": "relaxed structure and formation energy", "method": {"name": "r²SCAN+rVV10", "program": "dft", "known_error": "On molecular and organic crystals with hydrogen in our tests, none with a Hubbard U, it put 14 formation energies 0.1 eV per atom below their measured enthalpies, and made volumes 5% too small, on average. Its competing phases and elements may have used any of our builds. Put on one zero, their energies agreed within 0.13 meV per atom in nine of ten, but about one magnetic run in fifty ended in another state."}, "notes": ["The hull is built from a list of measured and predicted phases of these elements, in the same method. Most of those were relaxed by a learned potential and then loosely by DFT, which in a few left the potential's cell as it was.", "The formation energy leaves out zero-point energy, which matters with so much hydrogen.", "The cohesive energy is relative to free atoms, and not to free molecules.", "An organic compound can lie far above the hull and still keep, since its bonds change only over high barriers.", "The groups are judged by their atoms' distances, and leave out bonds to metals.", "A label such as C1 counts that element's sites, in the structure's order.", "The formation energy is relative to graphite, H₂ molecules, O₂ molecules, N₂ molecules and orthorhombic S₈.", "Our list of phases has no other structure of this formula, so none was compared.", "In a crystal of molecules, the gap in r²SCAN+rVV10 was typically 35 to 45% narrower than by G₀W₀ in our tests."], "structure": {"cell": {"a": 8.013, "b": 8.649, "c": 9.007, "alpha": 92.31, "beta": 82.42, "gamma": 82.64}, "sites": [["C", "2i", 0.009, 0.1546, 0.2815], ["C", "2i", 0.0371, 0.7362, 0.9549], ["C", "2i", 0.0846, 0.7426, 0.8001], ["C", "2i", 0.105, 0.1648, 0.974], ["C", "2i", 0.1368, 0.6255, 0.0364], ["C", "2i", 0.1506, 0.0567, 0.2097], ["C", "2i", 0.1979, 0.0617, 0.0559], ["C", "2i", 0.2658, 0.4759, 0.2261], ["C", "2i", 0.2804, 0.4373, 0.4993], ["C", "2i", 0.3247, 0.4297, 0.0778], ["C", "2i", 0.3316, 0.3976, 0.3463], ["C", "2i", 0.3557, 0.3545, 0.6065], ["C", "2i", 0.4546, 0.2969, 0.0377], ["C", "2i", 0.4592, 0.2707, 0.3042], ["C", "2i", 0.4658, 0.8144, 0.5886], ["C", "2i", 0.4827, 0.2286, 0.562], ["H", "2i", 0.0284, 0.8489, 0.5984], ["H", "2i", 0.1454, 0.1701, 0.8546], ["H", "2i", 0.1962, 0.6669, 0.7467], ["H", "2i", 0.1809, 0.5347, 0.5318], ["H", "2i", 0.2249, 0.9759, 0.2724], ["H", "2i", 0.3082, 0.9855, 0.0009], ["H", "2i", 0.3192, 0.3875, 0.7249], ["H", "2i", 0.3685, 0.9122, 0.6254], ["H", "2i", 0.4596, 0.835, 0.3525], ["O", "2i", 0.4845, 0.7755, 0.8426], ["O", "2i", 0.4869, 0.7561, 0.0872], ["N", "2i", 0.2522, 0.5137, 0.9731], ["S", "2i", 0.1108, 0.6332, 0.234]], "relaxed_in": "r²SCAN+rVV10", "before_relaxation": {"source": "a measured one from the Crystallography Open Database", "space_group": "P-1", "cell": {"a": 8.211, "b": 8.928, "c": 9.093, "alpha": 89.38, "beta": 82.58, "gamma": 80.86}, "sites": [["C", "2i", 0.0124, 0.1548, 0.2923], ["C", "2i", 0.0374, 0.736, 0.944], ["C", "2i", 0.0798, 0.7423, 0.7915], ["C", "2i", 0.0992, 0.1649, 0.9886], ["C", "2i", 0.1371, 0.6246, 0.0299], ["C", "2i", 0.1474, 0.0566, 0.2238], ["C", "2i", 0.1901, 0.0617, 0.0742], ["C", "2i", 0.2655, 0.4758, 0.2227], ["C", "2i", 0.2813, 0.4363, 0.4964], ["C", "2i", 0.3216, 0.431, 0.0794], ["C", "2i", 0.3312, 0.3975, 0.3469], ["C", "2i", 0.3552, 0.3542, 0.6059], ["C", "2i", 0.4511, 0.2995, 0.0449], ["C", "2i", 0.455, 0.2736, 0.3117], ["C", "2i", 0.4705, 0.811, 0.5787], ["C", "2i", 0.4785, 0.2313, 0.5677], ["H", "2i", 0.0163, 0.8484, 0.6055], ["H", "2i", 0.1295, 0.1677, 0.8865], ["H", "2i", 0.171, 0.6767, 0.7453], ["H", "2i", 0.1976, 0.5183, 0.5221], ["H", "2i", 0.2093, 0.9869, 0.2799], ["H", "2i", 0.2811, 0.9952, 0.0288], ["H", "2i", 0.3224, 0.3812, 0.705], ["H", "2i", 0.3881, 0.8942, 0.6034], ["H", "2i", 0.4721, 0.8239, 0.3579], ["O", "2i", 0.4886, 0.7727, 0.8337], ["O", "2i", 0.4917, 0.7508, 0.0757], ["N", "2i", 0.2497, 0.5144, 0.9705], ["S", "2i", 0.1132, 0.6316, 0.2243]]}}, "values": {"formation_energy_eV_per_atom": -0.079, "energy_above_hull_meV_per_atom": 226, "cohesive_energy_eV_per_atom": 5.52, "band_gap_eV": 2.38, "gap_is_direct": false, "least_direct_gap_eV": 2.48, "density_g_per_cm3": 1.51, "volume_Å3_per_atom": 10.56, "magnetic_order": "none", "covalent_groups_of_non_metals_per_formula_unit": {"C16H9NO2S": 1}, "dimensions_of_bonding": 0, "is_polar": false, "nearest_neighbours_Å": {"C–H": 1.08, "C–O": 1.21, "C–N": 1.3, "C–C": 1.38, "C–S": 1.71}, "neighbours": {"C1, C3, C4, C6, C7, C9, C12, C15 and C16": "1 H at 1.08 to 1.09 Å and 2 C at 1.38 to 1.40 Å (C–C–C 119 to 121°)", "C2 and C11": "3 C at 1.40 to 1.45 Å", "C5": "1 N at 1.30 Å, 1 C at 1.45 Å (N–C–C 124°) and 1 S at 1.76 Å", "C8": "2 C at 1.38 and 1.42 Å (122° apart) and 1 S at 1.71 Å", "C10": "1 N at 1.36 Å and 2 C at 1.38 and 1.45 Å", "C13": "2 O at 1.21 and 1.38 Å and 1 C at 1.45 Å", "C14": "1 O at 1.37 Å and 2 C at 1.39 and 1.40 Å", "H1, H2, H3, H4, H5, H6, H7, H8 and H9": "1 C at 1.08 to 1.09 Å", "O1": "2 C at 1.37 and 1.38 Å (124° apart)", "O2": "1 C at 1.21 Å", "N": "2 C at 1.30 and 1.36 Å (111° apart)", "S": "2 C at 1.71 and 1.76 Å (89° apart)"}, "lowest_mixture_of_other_formulas": [{"formula": "C", "share_of_atoms": 0.543}, {"formula": "H2O", "space_group": "R-3", "share_of_atoms": 0.207, "formation_energy_eV_per_atom": -1.067, "structure_is_from": "the Materials Project"}, {"formula": "(NH4)2S", "space_group": "Fm-3m", "share_of_atoms": 0.142, "formation_energy_eV_per_atom": -0.377, "structure_is_from": "OQMD"}, {"formula": "(NH4)2S5", "space_group": "P2_1/c", "share_of_atoms": 0.065, "formation_energy_eV_per_atom": -0.3, "structure_is_from": "the Materials Project"}, {"formula": "CH4", "space_group": "I-43m", "share_of_atoms": 0.043, "formation_energy_eV_per_atom": -0.258, "structure_is_from": "the Materials Project"}], "energy_above_that_mixture_meV_per_atom": 226}, "measured": ["Measured at an unlisted temperature: a = 8.211 Å, b = 8.928 Å, c = 9.093 Å, α = 89.38°, β = 82.58° and γ = 80.86° (Khan and Belal, RSC Adv., 2015; COD 7223340). The relaxed volume is 6.1% smaller. In the measured cell, the relaxed fractional coordinates put every atom but H within 0.17 Å of its measured place, and every H within 0.32 Å. A measured place of H is often rough, above all where it was found with X-rays, which hardly see H and put it too near the atom that it is bonded to."], "notes_on_the_results": {"notes": ["DFT reaches this structure both by itself and after a learned potential has taken the relaxation's first steps. No distortion of lower symmetry was looked for, except any that an order of spins or orbitals brings, so the crystal may be unstable against one.", "Its volume ends 6% smaller than in the measured structure from which it began. The calculation leaves out thermal and zero-point expansion.", "The strongest bonds, judged by their lengths, form separate C₁₆H₉O₂NS groups, and the shortest contact between those is H–H at 2.23 Å. Between atoms other than H it is C–N at 3.03 Å.", "No moments survive from a start with parallel spins.", "The band gap is indirect, from the zone-boundary point k = (0.5, 0.5, 0) to the zone-boundary point k = (0, 0.5, 0). The least direct gap lies at a point near k = (0.22, −0.37, 0.14). Here k is in the reciprocal axes of the conventional cell."]}, "run_times": {"relaxation_and_ground_state": ["The learned potential PET-MAD, first guess at the structure, which DFT may not use (58 atoms): 33 s on 4 vCPUs (Intel Xeon).", "r²SCAN+rVV10 single point, 2 runs (58 atoms, 16 k-points, spin-polarised): 11 to 19 s each on 16 vCPUs (AMD EPYC).", "r²SCAN+rVV10 relaxation, 4 runs (58 atoms): from 8 s (16 k-points, 2 steps) to 28 s (16 k-points, 15 steps) on 16 vCPUs (AMD EPYC), summing to 86 s.", "r²SCAN+rVV10 single point with band energies, 3 runs (58 atoms, 16 k-points): from 11 s (bands at 44 k-points) to 24 s (bands at 78 k-points) on 16 vCPUs, summing to 55 s.", "Together these used 48 vCPU-minutes."]}}